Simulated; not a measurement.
{"formula": "Sr3BiTe4", "space_group": "I4/mmm", "property": "relaxed structure and formation energy", "method": {"name": "r²SCAN+rVV10", "program": "dft"}, "notes": ["A learned potential took the relaxation's first steps, and DFT finished it. No distortion of lower symmetry was looked for, except any that an order of spins or orbitals brings, so the crystal may be unstable against one.", "The values with spin–orbit coupling rest on a further run, with no atom moved. All the others leave it out.", "The hull is built from a list of measured and predicted phases of these elements, in the same method. Most of those were relaxed by a learned potential and then loosely by DFT, which in a few left the potential's cell as it was.", "Without spin–orbit coupling, which lowers free atoms of Tl, Pb, Bi and Po, the cohesive energy is too high.", "A label such as Sr1 counts that element's sites, in the structure's order.", "The formation energy is relative to fcc Sr (ferromagnetic in r²SCAN+rVV10, unlike the real metal; the moments lower that metal by about 8 meV per Sr atom), rhombohedral Bi and trigonal Te.", "Our list of phases has no other structure of this formula, so none was compared."], "values": {"formation_energy_eV_per_atom": -1.51, "energy_above_hull_meV_per_atom": 78, "cohesive_energy_eV_per_atom": 3.81, "band_gap_eV": 0.0, "states_at_fermi_level_per_eV_per_atom": null, "unenhanced_sommerfeld_coefficient_mJ_per_K2_per_mol_of_atoms": null, "density_g_per_cm3": 5.62, "volume_Å3_per_atom": 36.31, "magnetic_order": "none", "formation_energy_with_spin_orbit_eV_per_atom": -1.511, "band_gap_with_spin_orbit_eV": 0.0, "states_at_fermi_level_with_spin_orbit_per_eV_per_atom": null, "dimensions_of_bonding": 3, "is_polar": false, "nearest_neighbours_Å": {"Bi–Te": 3.2, "Sr–Te": 3.28}, "neighbours": {"Sr1": "6 Te (4 at 3.33 and 2 at 3.37 Å) [SrTe₆ octahedron]", "Sr2": "6 Te (2 at 3.28 and 4 at 3.33 Å) [SrTe₆ octahedron]", "Bi": "6 Te (2 at 3.20 and 4 at 3.33 Å) [BiTe₆ octahedron]", "Te1": "4 Sr (2 at 3.28 and 2 at 3.33 Å) and 2 Bi at 3.33 Å", "Te2": "1 Bi at 3.20 Å and 5 Sr (4 at 3.33 and 1 at 3.37 Å)"}, "lowest_mixture_of_other_formulas": [{"formula": "SrTe", "space_group": "Fm-3m", "share_of_atoms": 0.75, "formation_energy_eV_per_atom": -2.04, "structure_is_from": "the Materials Project"}, {"formula": "Bi4Te3", "space_group": "R-3m", "share_of_atoms": 0.146, "formation_energy_eV_per_atom": -0.202, "structure_is_from": "the Materials Project"}, {"formula": "Bi2Te3", "space_group": "R-3m", "share_of_atoms": 0.104, "formation_energy_eV_per_atom": -0.268, "structure_is_from": "the Materials Project"}], "energy_above_that_mixture_meV_per_atom": 78}, "structure": {"cell": {"a": 6.652, "c": 13.127}, "sites": [["Sr", "2a", 0, 0, 0], ["Sr", "4d", 0, 0.5, 0.25], ["Bi", "2b", 0, 0, 0.5], ["Te", "4c", 0, 0.5, 0], ["Te", "4e", 0, 0, 0.2565]], "relaxed_in": "r²SCAN+rVV10", "before_relaxation": {"source": "a calculated one from the Alexandria database", "space_group": "I4/mmm", "cell": {"a": 6.723, "c": 13.223}, "sites": [["Sr", "2a", 0, 0, 0], ["Sr", "4d", 0, 0.5, 0.25], ["Bi", "2b", 0, 0, 0.5], ["Te", "4c", 0, 0.5, 0], ["Te", "4e", 0, 0, 0.257]]}}, "notes_on_the_results": {"notes": ["Spin–orbit coupling's change in the crystal's energy is from a second pair of runs, with it and without it, on a k-mesh about twice as fine as usual for those. On the usual one, the run without it missed the ground state's energy by 17 meV per atom, and on the finer one by 3. The coupling's change in the formation energy differs by 11 meV per atom between the two meshes, and no finer one was tried. Its other changes are from the first pair.", "Through its 6 Te, Sr1 shares edges with 8 Sr and 4 Bi, and corners with 4 Sr (Sr–Te–Sr 180°) and 2 Bi. Through its 6 Te, Sr2 shares edges with 8 Sr and 4 Bi, and corners with 6 Sr (Sr–Te–Sr 177 to 180°). Through its 6 Te, Bi shares edges with 12 Sr, and corners with 2 Sr and 4 Bi (Bi–Te–Bi 180°).", "No moments survive from a start with parallel spins.", "No value is given for the states at the Fermi level or the Sommerfeld coefficient, since the k-mesh may be too coarse for them."], "on_the_method": {"known_error": "On compounds with a large volume per atom in our tests, it missed measured formation enthalpies by 0.06 eV per atom and volumes by 1.7% on average. Its competing phases and elements may have used any of our builds. Put on one zero, their energies agreed within 0.13 meV per atom in nine of ten, but about one magnetic run in fifty ended in another state."}}, "run_times": {"relaxation_and_ground_state": ["The learned potential PET-MAD, first guess at the structure, which DFT may not use (8 atoms): 12 s on 4 vCPUs (AMD EPYC).", "r²SCAN+rVV10 single point, 3 runs (8 atoms): from 8 s (32 k-points, spin-polarised) to 14 s (147 k-points, spin-polarised, light settings) on 4 vCPUs (AMD EPYC), summing to 31 s.", "r²SCAN+rVV10 relaxation, 2 runs (8 atoms): 9 s (147 k-points, 5 steps) and 10 s (392 k-points, 3 steps) on 16 vCPUs.", "r²SCAN+rVV10 single point with band energies (8 atoms, 147 k-points, bands at 90 k-points): 10 s on 16 vCPUs (AMD EPYC).", "r²SCAN+rVV10 single point with density of states (8 atoms, 75 k-points, 600-point k-mesh for the density of states): 9 s on 16 vCPUs (AMD EPYC).", "r²SCAN+rVV10+SOC single point with density of states (8 atoms, 75 k-points, 600-point k-mesh for the density of states): 17 s on 16 vCPUs (AMD EPYC).", "r²SCAN+rVV10 single point with density of states (8 atoms, 432 k-points): 54 s on 4 vCPUs (Intel Xeon).", "r²SCAN+rVV10+SOC single point with density of states (8 atoms, 432 k-points): 4.4 min on 4 vCPUs (Intel Xeon).", "Together these used 39 vCPU-minutes."]}}